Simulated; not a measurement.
{"subject": "A step of wet etching: the Si–O bond of Si(OH)₃–OAl(OH)₂(H₂O), attacked in water by F⁻, with 3 further water molecules", "context": "The cluster is a free molecule that stands for one site of a silicate of Al, with no lattice to hold it. A metal starts with at most four neighbours here, fewer than it has in many solids, and so may react far more easily than its film. Its levels include its uptake of water, which is taken to be fast, so they aren't like for like with a nonmetal's. It can take up only the case's own few waters, which it shares with any second metal, so it may still have too few. The etchant is met in ammonium fluoride and buffered HF. Clusters and etchants are crossed systematically, so this needn't be a workable etch, and one step's rate isn't a film's etch rate.", "cluster_smiles": "[OH][Al]([OH])(<-[OH2])[O:2][Si:1](O)(O)O", "etchant_smiles": "[F-:3]", "numbered_atoms": "1 is the centre, 2 leaves it, and 3 or an atom like it attacks. Protons on N, O, S and halogens are free to move, so the names are of the starting forms.", "total_charge": -1, "method": {"search": "A learned potential (OrbMol-v2), with a correction for the solvent that we fitted to DFT, searched at random for the complexes, intermediates and saddles, with protons passing directly or by way of the other molecules. It kept only paths on which the named etchant breaks the named bond, though a water may bind the centre too, and which leave the cluster's other bonds whole. So an attack by another of the molecules, on another bond or on a capping group may be faster. It also left out structures with a further bridge to a metal, which can be much lower. Most of that search ran on a quicker network that we taught to copy the potential, which then refined the lowest. A second search tried more of the waters on each metal, and other ways of sharing them and their protons, at the minima and saddles of the likelier paths, and a third did so again at those that then seemed to decide the barrier. DFT converged those that seemed clearly lower, and ωB97M-V chose among them. B3LYP-D4 binds each of a metal's ligands about 10 kJ/mol more weakly than ωB97M-V. That, and its liking for H₃O⁺, were then allowed for in choosing those forms, the paths and the side wells. All structures are closed shells, so no path by way of radicals, or of the solid's own electrons and holes, was searched.", "structures_and_vibrations": "B3LYP-D4 in PySCF, in a C-PCM continuum of water with SMD's radii (but at least 2 Å for metals), then converged the lowest candidates, followed each saddle downhill to both its ends by relaxations in short steps, and gave the vibrations, by differences of its forces. Its basis is def2-SVP on H to F, and def2-TZVP on heavier atoms without the main groups' f functions, with diffuse functions on N, chalcogens and halogens. Every structure, vibration and energy here is from DFT or beyond. ", "energies": "Final energies are single points by PySCF, in the def2-TZVPD basis with density fitting, in SMD's continuum of water at 25 °C, with SMD18's radii for Br and I and at least 2 Å for each metal. Elements past Kr have def2's scalar-relativistic core potentials, and there is no other relativity, no spin–orbit coupling and no counterpoise correction. The second continuum is C-PCM, with 1.2 times the van der Waals radii (1.32 Å for H, and at least 2.4 Å for metals) and no surface tensions. The values in a vacuum are on the same structures. There most ions with two or more negative charges don't bind their last electrons, which only the basis holds in. CCSD(T) is a composite estimate of its basis limit in a vacuum, with ωB97M-V's solvation energy added: Hartree–Fock in quadruple zeta, MP2's correlation extrapolated from triple and quadruple zeta (both by PySCF), and Psi4's DLPNO-CCSD(T) less its local MP2 in triple zeta, with its normal cut-offs, but for a tight one on pairs and looser ones on triples. The bases are jun-cc-pV(n+d)Z for H, B to F and Al to Cl, cc-pwCVnZ for the d block, and aug-cc-pwCVnZ less its highest diffuse shell for the heavier p block, with core potentials from Cu on. The d block's outer cores and the heavier p block's d shells are correlated, and other cores are frozen. On 14 small reactions of ours, the local approximation was 0.014 eV (0.6% of their mean size) from canonical CCSD(T) on average, and at most 0.04 eV (3%), and bound every complex a little too weakly.", "charges_and_bond_orders": "Charges, Wiberg's bond orders (both in intrinsic atomic orbitals) and frontier levels are ωB97M-V's in SMD. Atoms are numbered by their lines in that point's own structure, and angles are in degrees.", "free_energies": "A free energy adds to each method's energy the zero-point and thermal terms of a rigid rotor and harmonic oscillator, with Grimme's free-rotor entropy for soft modes, at 1 mol/L. Each state is the lowest arrangement that was found for it, with no symmetry number or entropy of conformers, so values are for one bond. Changes of conformer and of hydrogen bonds, the moves of protons away from an intermediate's centre or within the reactants' and products' complexes, and a metal's uptake of water are all taken to be fast.", "barriers_and_rates": "The barrier is the largest rise in free energy along the path, from the separate reactants, their complex, or any intermediate that is reached before that rise's top. B3LYP-D4, with estimated thermal terms, judges which minima off the path are so reached. But where such a minimum seemed deep enough to raise the barrier, and its way in lay within about 30 kJ/mol of that top, ωB97M-V at 25 °C settles it for all methods. Every method's barrier is along the path that is lowest by ωB97M-V, which needn't be its own lowest. Rates are Eyring's, with no tunnelling or recrossing. The continuum is that of pure water at 25 °C at every temperature, which is a rough stand-in for a hot or concentrated bath, and its own entropy is counted in the energy. Bringing molecules together costs a gas's entropy here, so a barrier from the separate reactants probably grows too fast with temperature, by roughly 15 kJ/mol in 100 K, and these rates give no reliable activation energy."}, "known_errors": "These calculations missed their check against measurements, in every method. On 31 measured rates of molecules in water, ωB97M-V's barriers are 13 kJ/mol (17%) off on average, which is over a hundredfold in rate. It orders 49 of 53 clearly different pairs of molecules' rates rightly, but its differences are about as far off as the measured ones are large. Against 19 etch rates of Si, Ge and their compounds, each taken as one site's barrier, it's 27 kJ/mol (30%) off, and orders only 16 of 21 clear pairs rightly, so it doesn't predict selectivities. Its 22 activation energies are 30 kJ/mol (51%) too low on average. No molecule tested an oxidation, fluoride's attack on Si, or any bond of Si or Ge but Si–O, and nothing tested HfO₂, ZrO₂, a low-k film or any III–V compound but AlN. For Si–O bonds, ωB97M-V's barriers are 13 kJ/mol (19%) too high on average for four methylsiloxanes with H₃O⁺ and OH⁻, but 30 (30%) too low against six etch rates of silica. In our own tests, three new searches in place of the one, with an earlier and less thorough way of following them up, moved 102 barriers by 4 kJ/mol (6%) on average, 13 of them by over 10, and by at most 26. Converging and vibrating the structures again in a triple-zeta basis on every atom moved 21 smaller cases' barriers by 1.2 kJ/mol (1.4%) on average, and by at most 4. The forces leave out the grid's response. Adding it, on a finer grid, moved 34 structures' free energies by 0.3 kJ/mol on average (0.4% of a typical barrier), and by at most 3.", "separate_reactants": {"about": "The zero of every level is the cluster alone at 1 mol/L, and the etchant together with its waters at 1 mol/L, each in the continuum. Its metal has taken up no more water there, so the other levels include any that it then binds.", "cluster": {"centre": "Si6", "centre's_charge": 1.95, "centre's_neighbours": [{"atoms": "Si6–O5", "group": "O(Al), which leaves", "length_ang": 1.6, "bond_order": 0.81, "charge": -1.08, "hydrogen_bonds_accepted": 0}, {"atoms": "Si6–O7", "group": "OH", "length_ang": 1.637, "bond_order": 0.75, "charge": -0.91, "hydrogen_bonds_accepted": 0, "angle_from_the_leaving_atom": 115}, {"atoms": "Si6–O8", "group": "OH", "length_ang": 1.662, "bond_order": 0.68, "charge": -0.89, "hydrogen_bonds_accepted": 1, "angle_from_the_leaving_atom": 104}, {"atoms": "Si6–O9", "group": "OH", "length_ang": 1.637, "bond_order": 0.75, "charge": -0.91, "hydrogen_bonds_accepted": 0, "angle_from_the_leaving_atom": 114}], "highest_filled_eV": -10.998, "lowest_empty_eV": 0.437}, "etchant_with_its_waters": {"molecules": "F⁻ + 3 H₂O", "highest_filled_eV": -11.043, "imaginary_modes_counted_as_real_per_cm": ["44i"]}}, "mechanism": "associative: the centre takes a new group, and the bond breaks afterwards", "lowest_path_found": [{"point": "the reactants' complex", "molecules": "AlSiH₇O₇ + F⁻ + 3 H₂O", "free_energy_at_25_C_kJ_per_mol": {"ωB97M-V": -15.9, "PBE0-D3(BJ)": -24.0, "r²SCAN-D4": -29.6, "LC-ωPBE-D3(BJ)": -12.6, "ωB97M-V in C-PCM": -26.6}, "energy_without_thermal_terms_by_ωB97M-V_kJ_per_mol": -101.3, "centre": "Si6", "centre's_charge": 1.93, "centre's_neighbours": [{"atoms": "Si6–O5", "group": "O(Al), which leaves", "length_ang": 1.609, "bond_order": 0.79, "charge": -1.07, "hydrogen_bonds_accepted": 0}, {"atoms": "Si6–O7", "group": "OH", "length_ang": 1.639, "bond_order": 0.75, "charge": -0.96, "hydrogen_bonds_accepted": 0, "angle_from_the_leaving_atom": 112}, {"atoms": "Si6–O8", "group": "OH", "length_ang": 1.651, "bond_order": 0.72, "charge": -0.93, "hydrogen_bonds_accepted": 0, "angle_from_the_leaving_atom": 113}, {"atoms": "Si6–O9", "group": "OH", "length_ang": 1.642, "bond_order": 0.74, "charge": -0.95, "hydrogen_bonds_accepted": 0, "angle_from_the_leaving_atom": 111}]}, {"point": "saddle 1", "what": "Between the two ends of its descents, Si6–F10 forms.", "unstable_mode_per_cm": "177i", "that_mode_mostly_changes": ["Si6–F10"], "free_energy_at_25_C_kJ_per_mol": {"ωB97M-V": 48.0, "PBE0-D3(BJ)": 51.2, "r²SCAN-D4": 39.8, "LC-ωPBE-D3(BJ)": 56.6, "ωB97M-V in C-PCM": 40.7}, "energy_without_thermal_terms_by_ωB97M-V_kJ_per_mol": -30.5, "centre": "Si6", "centre's_charge": 1.92, "centre's_neighbours": [{"atoms": "Si6–O5", "group": "OH(Al), which leaves", "length_ang": 1.7, "bond_order": 0.58, "charge": -0.89, "hydrogen_bonds_accepted": 0}, {"atoms": "Si6–O7", "group": "OH", "length_ang": 1.649, "bond_order": 0.74, "charge": -0.91, "hydrogen_bonds_accepted": 0, "angle_from_the_leaving_atom": 113}, {"atoms": "Si6–O8", "group": "OH", "length_ang": 1.643, "bond_order": 0.76, "charge": -0.9, "hydrogen_bonds_accepted": 0, "angle_from_the_leaving_atom": 116}, {"atoms": "Si6–O9", "group": "OH", "length_ang": 1.662, "bond_order": 0.7, "charge": -0.95, "hydrogen_bonds_accepted": 0, "angle_from_the_leaving_atom": 100}, {"atoms": "Si6–F10", "group": "F", "length_ang": 2.202, "bond_order": 0.22, "charge": -0.67, "hydrogen_bonds_accepted": 2, "angle_from_the_leaving_atom": 82}]}, {"point": "intermediate 1", "what": "an adduct", "molecules": "AlSiH₇O₇F⁻ + 3 H₂O", "free_energy_at_25_C_kJ_per_mol": {"ωB97M-V": 5.6, "PBE0-D3(BJ)": 6.5, "r²SCAN-D4": -2.4, "LC-ωPBE-D3(BJ)": 14.3, "ωB97M-V in C-PCM": -11.5}, "energy_without_thermal_terms_by_ωB97M-V_kJ_per_mol": -86.0, "centre": "Si6", "centre's_charge": 1.92, "centre's_neighbours": [{"atoms": "Si6–O5", "group": "OH(Al), which leaves", "length_ang": 1.845, "bond_order": 0.43, "charge": -0.88, "hydrogen_bonds_accepted": 0}, {"atoms": "Si6–O7", "group": "OH", "length_ang": 1.677, "bond_order": 0.69, "charge": -0.93, "hydrogen_bonds_accepted": 0, "angle_from_the_leaving_atom": 87}, {"atoms": "Si6–O8", "group": "OH", "length_ang": 1.686, "bond_order": 0.67, "charge": -0.89, "hydrogen_bonds_accepted": 1, "angle_from_the_leaving_atom": 88}, {"atoms": "Si6–O9", "group": "OH", "length_ang": 1.655, "bond_order": 0.74, "charge": -0.94, "hydrogen_bonds_accepted": 0, "angle_from_the_leaving_atom": 92}, {"atoms": "Si6–F10", "group": "F", "length_ang": 1.725, "bond_order": 0.49, "charge": -0.66, "hydrogen_bonds_accepted": 0, "angle_from_the_leaving_atom": 177}]}, {"point": "saddle 2", "what": "Between the two ends of its descents, Si6–O5 breaks.", "unstable_mode_per_cm": "132i", "that_mode_mostly_changes": ["O5–Si6"], "free_energy_at_25_C_kJ_per_mol": {"ωB97M-V": 11.6, "PBE0-D3(BJ)": 13.3, "r²SCAN-D4": 3.9, "LC-ωPBE-D3(BJ)": 23.6, "ωB97M-V in C-PCM": -6.0}, "energy_without_thermal_terms_by_ωB97M-V_kJ_per_mol": -75.6, "centre": "Si6", "centre's_charge": 1.94, "centre's_neighbours": [{"atoms": "Si6–O5", "group": "OH(Al), which leaves", "length_ang": 2.272, "bond_order": 0.22, "charge": -0.92, "hydrogen_bonds_accepted": 0}, {"atoms": "Si6–O7", "group": "OH", "length_ang": 1.657, "bond_order": 0.72, "charge": -0.92, "hydrogen_bonds_accepted": 0, "angle_from_the_leaving_atom": 82}, {"atoms": "Si6–O8", "group": "OH", "length_ang": 1.64, "bond_order": 0.76, "charge": -0.94, "hydrogen_bonds_accepted": 0, "angle_from_the_leaving_atom": 86}, {"atoms": "Si6–O9", "group": "OH", "length_ang": 1.636, "bond_order": 0.76, "charge": -0.94, "hydrogen_bonds_accepted": 0, "angle_from_the_leaving_atom": 86}, {"atoms": "Si6–F10", "group": "F", "length_ang": 1.656, "bond_order": 0.54, "charge": -0.64, "hydrogen_bonds_accepted": 0, "angle_from_the_leaving_atom": 176}]}, {"point": "the products' complex", "molecules": "AlH₄O₄⁻ + SiH₃O₃F + 3 H₂O", "free_energy_at_25_C_kJ_per_mol": {"ωB97M-V": -10.1, "PBE0-D3(BJ)": -16.8, "r²SCAN-D4": -23.8, "LC-ωPBE-D3(BJ)": -1.6, "ωB97M-V in C-PCM": -26.7}, "energy_without_thermal_terms_by_ωB97M-V_kJ_per_mol": -89.9, "centre": "Si6", "centre's_charge": 1.98, "centre's_neighbours": [{"atoms": "Si6–O5", "group": "OH(Al), which leaves", "length_ang": 3.567, "bond_order": 0, "charge": -0.93, "hydrogen_bonds_accepted": 1}, {"atoms": "Si6–O7", "group": "OH", "length_ang": 1.623, "bond_order": 0.78, "charge": -0.95, "hydrogen_bonds_accepted": 0}, {"atoms": "Si6–O8", "group": "OH", "length_ang": 1.629, "bond_order": 0.76, "charge": -0.93, "hydrogen_bonds_accepted": 1}, {"atoms": "Si6–O9", "group": "OH", "length_ang": 1.621, "bond_order": 0.79, "charge": -0.95, "hydrogen_bonds_accepted": 0}, {"atoms": "Si6–F10", "group": "F", "length_ang": 1.612, "bond_order": 0.62, "charge": -0.59, "hydrogen_bonds_accepted": 0}]}], "barrier": {"at_25_C_kJ_per_mol": {"ωB97M-V": 63.9, "PBE0-D3(BJ)": 75.2, "r²SCAN-D4": 69.4, "LC-ωPBE-D3(BJ)": 69.1, "ωB97M-V in C-PCM": 67.4}, "range_over_the_methods_kJ_per_mol": 11.3, "that_range_as_percent_of_ωB97M-V's_barrier": 18, "by_ωB97M-V_it_runs": "from the reactants' complex to saddle 1", "its_parts_by_ωB97M-V_kJ_per_mol": {"energy_in_a_vacuum": 48.3, "the_continuum": 22.5, "zero_point_energy": -4.8, "thermal_enthalpy": 1.2, "minus_T_times_entropy": -3.3}, "the_same_rise_by_the_structures'_B3LYP-D4_kJ_per_mol": 83.5}, "rates": [{"celsius": 25, "barrier_by_ωB97M-V_kJ_per_mol": 63.9, "log10_of_the_rate_per_second_with_1_mol_per_L_of_etchant": {"ωB97M-V": 1.6, "PBE0-D3(BJ)": -0.4, "r²SCAN-D4": 0.6, "LC-ωPBE-D3(BJ)": 0.7, "ωB97M-V in C-PCM": 1.0}}, {"celsius": 80, "barrier_by_ωB97M-V_kJ_per_mol": 63.5, "log10_of_the_rate_per_second_with_1_mol_per_L_of_etchant": {"ωB97M-V": 3.5, "PBE0-D3(BJ)": 1.8, "r²SCAN-D4": 2.7, "LC-ωPBE-D3(BJ)": 2.6, "ωB97M-V in C-PCM": 3.0}}], "another_path": {"mechanism": "associative: the centre takes a new group, and the bond breaks afterwards", "points": ["the reactants' complex", {"point": "saddle 3", "what": "Between the two ends of its descents, Si6–F10 forms.", "unstable_mode_per_cm": "179i", "that_mode_mostly_changes": ["Si6–F10"], "free_energy_at_25_C_kJ_per_mol": {"ωB97M-V": 32.5, "PBE0-D3(BJ)": 32.2, "r²SCAN-D4": 21.5, "LC-ωPBE-D3(BJ)": 41.1, "ωB97M-V in C-PCM": 21.2}, "energy_without_thermal_terms_by_ωB97M-V_kJ_per_mol": -61.9, "centre": "Si6", "centre's_charge": 1.9, "centre's_neighbours": [{"atoms": "Si6–O5", "group": "O(Al), which leaves", "length_ang": 1.611, "bond_order": 0.78, "charge": -1.07, "hydrogen_bonds_accepted": 0}, {"atoms": "Si6–O7", "group": "OH", "length_ang": 1.705, "bond_order": 0.61, "charge": -0.91, "hydrogen_bonds_accepted": 1, "angle_from_the_leaving_atom": 99}, {"atoms": "Si6–O8", "group": "OH", "length_ang": 1.678, "bond_order": 0.68, "charge": -0.89, "hydrogen_bonds_accepted": 1, "angle_from_the_leaving_atom": 119}, {"atoms": "Si6–O9", "group": "OH", "length_ang": 1.661, "bond_order": 0.73, "charge": -0.92, "hydrogen_bonds_accepted": 0, "angle_from_the_leaving_atom": 118}, {"atoms": "Si6–F10", "group": "F", "length_ang": 2.169, "bond_order": 0.23, "charge": -0.69, "hydrogen_bonds_accepted": 1, "angle_from_the_leaving_atom": 87}]}, {"point": "intermediate 2", "what": "an adduct", "molecules": "AlSiH₇O₇F⁻ + 3 H₂O", "free_energy_at_25_C_kJ_per_mol": {"ωB97M-V": 26.1, "PBE0-D3(BJ)": 26.4, "r²SCAN-D4": 15.5, "LC-ωPBE-D3(BJ)": 34.8, "ωB97M-V in C-PCM": 17.0}, "energy_without_thermal_terms_by_ωB97M-V_kJ_per_mol": -71.2, "centre": "Si6", "centre's_charge": 1.89, "centre's_neighbours": [{"atoms": "Si6–O5", "group": "O(Al), which leaves", "length_ang": 1.63, "bond_order": 0.74, "charge": -1.08, "hydrogen_bonds_accepted": 0}, {"atoms": "Si6–O7", "group": "OH", "length_ang": 1.748, "bond_order": 0.56, "charge": -0.91, "hydrogen_bonds_accepted": 1, "angle_from_the_leaving_atom": 94}, {"atoms": "Si6–O8", "group": "OH", "length_ang": 1.702, "bond_order": 0.65, "charge": -0.89, "hydrogen_bonds_accepted": 1, "angle_from_the_leaving_atom": 121}, {"atoms": "Si6–O9", "group": "OH", "length_ang": 1.682, "bond_order": 0.7, "charge": -0.93, "hydrogen_bonds_accepted": 0, "angle_from_the_leaving_atom": 120}, {"atoms": "Si6–F10", "group": "F", "length_ang": 1.857, "bond_order": 0.39, "charge": -0.64, "hydrogen_bonds_accepted": 1, "angle_from_the_leaving_atom": 90}]}, {"point": "saddle 4", "what": "Between the two ends of its descents, H23 moves from O13 to O12 and H24 moves from O12 to O5.", "unstable_mode_per_cm": "762i", "that_mode_mostly_changes": ["O12–H23", "O13–H23"], "free_energy_at_25_C_kJ_per_mol": {"ωB97M-V": 54.6, "PBE0-D3(BJ)": 46.9, "r²SCAN-D4": 32.2, "LC-ωPBE-D3(BJ)": 57.9, "ωB97M-V in C-PCM": 40.8}, "energy_without_thermal_terms_by_ωB97M-V_kJ_per_mol": -33.7, "centre": "Si6", "centre's_charge": 1.89, "centre's_neighbours": [{"atoms": "Si6–O5", "group": "O(Al), which leaves", "length_ang": 1.716, "bond_order": 0.59, "charge": -1.07, "hydrogen_bonds_accepted": 1}, {"atoms": "Si6–O7", "group": "OH", "length_ang": 1.694, "bond_order": 0.68, "charge": -0.93, "hydrogen_bonds_accepted": 0, "angle_from_the_leaving_atom": 91}, {"atoms": "Si6–O8", "group": "OH", "length_ang": 1.715, "bond_order": 0.62, "charge": -0.88, "hydrogen_bonds_accepted": 1, "angle_from_the_leaving_atom": 92}, {"atoms": "Si6–O9", "group": "OH", "length_ang": 1.682, "bond_order": 0.7, "charge": -0.95, "hydrogen_bonds_accepted": 0, "angle_from_the_leaving_atom": 97}, {"atoms": "Si6–F10", "group": "F", "length_ang": 1.785, "bond_order": 0.44, "charge": -0.68, "hydrogen_bonds_accepted": 0, "angle_from_the_leaving_atom": 176}], "other_changing_bonds": [{"atoms": "O5–H24", "length_ang": 1.572, "bond_order": 0.16}, {"atoms": "O12–H23", "length_ang": 1.225, "bond_order": 0.41}, {"atoms": "O12–H24", "length_ang": 1.028, "bond_order": 0.67}, {"atoms": "O13–H23", "length_ang": 1.206, "bond_order": 0.43}]}, "intermediate 1", "saddle 2", "the products' complex"], "barrier_at_25_C_kJ_per_mol": {"ωB97M-V": 70.5, "PBE0-D3(BJ)": 70.9, "r²SCAN-D4": 61.8, "LC-ωPBE-D3(BJ)": 70.5, "ωB97M-V in C-PCM": 67.5}}, "net_reaction": {"about": "That bond's reaction with the neutral reagent, between separate molecules in the continuum with no explicit water, each at 1 mol/L but for water, which is pure. Against eight measured equilibria, ωB97M-V's net reactions are 28 kJ/mol (109%) too favourable for the four in which HF replaces a borate's OH, and 6 (47%) off on average for the rest. Against the NBS tables (Wagman et al., J. Phys. Chem. Ref. Data 11, Suppl. 2, 1982), ωB97M-V in SMD hydrates a lone HF 14 kJ/mol (43%) too weakly, and a water 4 kJ/mol (16%) too strongly, which by itself makes the side with HF too high.", "smiles": "F + [OH][Al]([OH])(<-[OH2])[O][Si](O)(O)O >> O[Si](O)(O)F + [OH][Al]([OH])([OH])<-[OH2]", "free_energy_at_25_C_kJ_per_mol": {"ωB97M-V": -18.2, "PBE0-D3(BJ)": -14.5, "r²SCAN-D4": -18.6, "LC-ωPBE-D3(BJ)": -15.2, "CCSD(T)": -17.7, "ωB97M-V in C-PCM": -8.9}, "energy_without_thermal_terms_by_ωB97M-V_kJ_per_mol": 1.9}, "other_saddles_or_held_points": {"about": "These are the structures' own B3LYP-D4 energies, with no thermal terms, above the reactants' complex. None is on the paths above.", "list": [{"between": ["the reactants' complex", "an adduct"], "is_a_saddle": true, "energy_kJ_per_mol": 86.6, "changing_bonds_ang": ["Si–F 2.62"]}, {"between": ["intermediate 1", "an adduct"], "is_a_saddle": true, "energy_kJ_per_mol": 100.8, "changing_bonds_ang": ["O–H 1.24", "O–H 1.18", "O–H 1.04", "O–H 1.52"]}]}, "starts_in_the_search": 9260, "series": ["Si(OH)₃ bound to a metal through O, in which what changes is the group that leaves", "Si(OH)₃–OAl(OH)₂(H₂O) with each etchant"], "structures_ang": {"the separate cluster": ["O 0.134 1.216 2.750", "Al 0.740 0.417 1.334", "O 2.472 0.324 1.316", "O 0.028 -1.332 1.302", "O 0.112 0.955 -0.204", "Si -0.574 0.390 -1.535", "O 0.335 0.539 -2.889", "O -0.872 -1.205 -1.175", "O -1.940 1.174 -1.977", "H -0.822 1.285 2.871", "H 2.945 0.291 2.158", "H -0.344 -1.583 0.410", "H 0.518 -2.089 1.665", "H 1.223 0.153 -2.888", "H -1.303 -1.795 -1.811", "H -2.653 1.261 -1.327"], "the reactants' complex": ["O 0.632 -2.843 0.562", "Al -0.255 -1.419 0.070", "O -1.923 -1.609 -0.441", "O 0.655 -0.662 -1.337", "O -0.211 -0.266 1.369", "Si 0.016 1.289 1.715", "O 1.512 1.791 1.270", "O -0.126 1.607 3.329", "O -1.154 2.219 1.036", "F 2.713 0.403 -0.564", "O 3.232 -1.803 0.921", "O -0.771 1.091 -2.703", "O -2.721 0.923 -0.799", "H 0.650 -3.606 -0.030", "H -2.127 -2.212 -1.168", "H 1.560 -0.214 -1.072", "H 0.143 0.006 -1.891", "H 1.993 1.280 0.561", "H 0.615 1.341 3.893", "H -1.764 1.780 0.394", "H 3.118 -0.981 0.392", "H 2.361 -2.251 0.833", "H -0.348 1.963 -2.695", "H -1.549 1.172 -2.098", "H -3.677 1.057 -0.874", "H -2.573 -0.056 -0.672"], "saddle 1": ["O 0.989 -1.013 -2.358", "Al 1.710 -1.133 -0.769", "O 1.751 -2.744 -0.070", "O 3.211 -0.254 -0.683", "O 0.481 -0.287 0.321", "Si -0.783 -0.987 1.218", "O -1.807 -1.901 0.305", "O -1.272 -0.144 2.540", "O 0.055 -2.186 2.006", "F -1.949 0.596 0.226", "O -1.620 3.112 0.742", "O 0.891 2.213 0.381", "O -1.246 0.637 -2.385", "H 1.553 -1.044 -3.142", "H 1.529 -3.497 -0.634", "H -0.445 0.064 -2.414", "H 3.763 -0.372 0.102", "H -2.397 -1.358 -0.241", "H -1.862 0.594 2.325", "H 0.701 -2.623 1.405", "H -1.963 3.651 0.013", "H -1.865 2.173 0.519", "H 0.598 0.746 0.350", "H 1.455 2.427 1.141", "H 0.031 2.687 0.539", "H -1.507 0.641 -1.437"], "intermediate 1": ["O 0.301 -1.546 2.448", "Al -0.685 -0.792 1.204", "O -1.919 -1.852 0.534", "O -1.432 0.738 1.628", "O 0.556 -0.418 -0.061", "Si 2.359 -0.031 -0.118", "O 2.412 -0.895 -1.555", "O 1.945 1.602 -0.176", "O 2.629 -0.766 1.340", "F 4.035 0.360 -0.243", "O -3.080 -0.849 -1.676", "O -0.793 0.627 -2.123", "O -0.620 2.643 -0.177", "H 0.141 -1.322 3.375", "H -1.696 -2.785 0.411", "H 0.329 2.380 -0.171", "H -2.321 0.734 2.006", "H -1.662 0.166 -2.029", "H 2.711 2.189 -0.260", "H 1.839 -1.106 1.827", "H -3.844 -0.325 -1.393", "H -1.012 2.040 0.501", "H -0.879 1.447 -1.586", "H 0.109 -0.107 -0.902", "H -2.711 -1.247 -0.840", "H 3.288 -0.884 -1.966"], "saddle 2": ["O 2.858 0.106 -0.095", "Al 1.323 -0.141 0.742", "O 0.810 1.311 1.618", "O 1.258 -1.570 1.778", "O 0.237 -0.426 -0.631", "Si 0.237 0.450 -2.727", "O -0.296 -1.074 -3.099", "O -0.832 1.545 -2.138", "O 1.840 0.689 -2.505", "F 0.178 0.994 -4.290", "O -2.395 -0.731 0.314", "O -1.537 1.918 0.506", "O -1.302 -2.024 2.515", "H 3.485 0.749 0.261", "H 0.788 1.264 2.583", "H -0.693 -0.613 -0.376", "H 1.834 -1.593 2.555", "H -0.281 -1.677 -2.341", "H -1.028 1.605 -1.175", "H 2.261 0.483 -1.629", "H -2.090 -1.186 1.134", "H -2.305 0.227 0.504", "H -1.866 2.798 0.741", "H -0.681 1.788 1.006", "H -1.462 -2.979 2.477", "H -0.342 -1.911 2.274"], "the products' complex": ["O 2.323 1.235 0.170", "Al 1.188 0.880 1.486", "O 1.721 1.447 3.058", "O 0.851 -0.855 1.656", "O -0.292 1.655 0.880", "Si 0.140 0.710 -2.532", "O 0.522 -0.860 -2.693", "O -1.075 0.930 -1.470", "O 1.409 1.671 -2.226", "F -0.395 1.169 -3.981", "O -2.532 -1.221 -0.531", "O 0.069 -2.300 -0.517", "O -1.866 -1.155 2.234", "H 3.171 0.771 0.170", "H 2.065 2.348 3.120", "H -1.056 1.636 1.473", "H 1.418 -1.369 2.248", "H 0.400 -1.441 -1.882", "H -0.807 1.255 -0.539", "H 1.831 1.541 -1.316", "H -2.139 -0.427 -0.963", "H -3.330 -1.438 -1.034", "H 0.403 -1.792 0.268", "H -0.900 -2.150 -0.498", "H -2.223 -1.180 1.324", "H -0.896 -1.061 2.096"], "saddle 3": ["O 0.158 -1.145 3.028", "Al 0.099 -1.203 1.286", "O -0.129 -2.776 0.542", "O 1.737 -0.581 0.673", "O -1.103 -0.113 0.697", "Si -1.456 1.022 -0.389", "O -2.172 0.027 -1.575", "O -0.238 1.630 -1.370", "O -2.763 2.006 -0.101", "F -0.539 2.432 0.979", "O 1.574 -0.412 -1.943", "O -0.551 -2.184 -2.110", "O 1.902 1.876 1.497", "H 0.728 -1.775 3.490", "H 0.478 -3.494 0.768", "H 1.787 -0.552 -0.340", "H 1.908 0.368 0.997", "H -2.460 0.483 -2.378", "H 0.256 2.329 -0.915", "H -2.530 2.702 0.533", "H 0.912 -1.128 -2.114", "H 1.007 0.392 -1.887", "H -0.407 -2.516 -1.190", "H -1.184 -1.439 -1.988", "H 0.938 2.128 1.356", "H 2.050 1.924 2.454"], "intermediate 2": ["O 0.195 -1.171 3.038", "Al 0.102 -1.218 1.295", "O -0.128 -2.796 0.557", "O 1.745 -0.609 0.665", "O -1.096 -0.127 0.720", "Si -1.401 1.103 -0.306", "O -2.096 0.064 -1.528", "O -0.207 1.647 -1.391", "O -2.819 1.993 -0.149", "F -0.648 2.297 0.901", "O 1.558 -0.410 -1.936", "O -0.585 -2.149 -2.086", "O 1.907 1.881 1.487", "H 0.757 -1.817 3.485", "H 0.487 -3.508 0.777", "H 1.783 -0.570 -0.350", "H 1.930 0.329 0.989", "H -2.367 0.534 -2.329", "H 0.332 2.363 -1.025", "H -2.727 2.728 0.473", "H 0.893 -1.124 -2.106", "H 0.989 0.395 -1.869", "H -0.429 -2.507 -1.179", "H -1.177 -1.369 -1.926", "H 0.950 2.094 1.348", "H 2.050 1.946 2.444"], "saddle 4": ["O 0.282 -1.581 2.467", "Al -0.591 -0.801 1.140", "O -1.943 -1.792 0.557", "O -1.304 0.772 1.572", "O 0.610 -0.517 -0.097", "Si 2.262 -0.055 -0.119", "O 2.510 -0.905 -1.563", "O 1.848 1.608 -0.172", "O 2.674 -0.723 1.369", "F 3.961 0.479 -0.234", "O -3.062 -0.769 -1.636", "O -0.769 0.576 -1.978", "O -0.641 2.371 -0.372", "H 0.003 -1.423 3.378", "H -1.789 -2.742 0.462", "H 0.353 2.242 -0.257", "H -2.175 0.790 1.991", "H -1.664 0.131 -1.939", "H 2.620 2.189 -0.225", "H 1.906 -1.098 1.855", "H -3.799 -0.205 -1.356", "H -1.008 1.870 0.430", "H -0.808 1.557 -1.246", "H -0.176 0.021 -1.347", "H -2.715 -1.187 -0.795", "H 3.417 -0.808 -1.885"]}, "run_times": ["search by a learned potential (OrbMol-v2) plus a model of solvation (26 atoms): 636 s on 32 vCPUs (Intel Xeon).", "convergence of saddles, with the descents to their ends, by B3LYP-D4 in C-PCM water, in PySCF, 6 runs (26 atoms): 573 to 869 s each on 8 vCPUs (AMD EPYC).", "relaxation of the lowest candidates by B3LYP-D4 in C-PCM water, in PySCF, 5 runs (16 to 26 atoms): 190 to 1,603 s each on 8 vCPUs (AMD EPYC).", "search by a learned potential (OrbMol-v2) plus a model of solvation, 5 runs (10 to 26 atoms): 97 to 2,517 s each on 16 vCPUs (AMD EPYC, Intel Xeon).", "vibrations by B3LYP-D4 in C-PCM water, in PySCF, 9 runs (16 to 26 atoms): 237 to 1,167 s each on 16 vCPUs (AMD EPYC, Intel Xeon).", "def2-TZVPD single points in PySCF, in four functionals in SMD water, and in ωB97M-V also in C-PCM and a vacuum, 10 runs (26 atoms): 447 to 721 s each on 8 vCPUs (AMD EPYC, Intel Xeon).", "relaxation of the lowest candidates by B3LYP-D4 in C-PCM water, in PySCF, 4 runs (2 to 10 atoms): 12 to 149 s each on 4 vCPUs (AMD EPYC, Intel Xeon).", "vibrations by B3LYP-D4 in C-PCM water, in PySCF, 4 runs (2 to 10 atoms): 7 to 184 s each on 4 vCPUs (AMD EPYC, Intel Xeon).", "search by a learned potential (OrbMol-v2) plus a model of solvation, 3 runs (2 to 10 atoms): 11 to 229 s each on 4 vCPUs (AMD EPYC).", "def2-TZVPD single points in PySCF, in four functionals in SMD water, and in ωB97M-V also in C-PCM and a vacuum, 5 runs (2 to 16 atoms): 11 to 324 s each on 4 vCPUs (AMD EPYC, Intel Xeon)."]}